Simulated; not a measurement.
{"formula": "YPtSi3", "space_group": "I4mm", "property": "optical response and colour of a metal", "method": {"name": "r²SCAN", "program": "dft", "known_error": "In our tests on 21 metals, its reflectance near 633 nm missed the measured one by 4 percentage points in the median, but by 19 to 28 in copper, TiN and AuAl₂, and in an earlier test by 38 in VN."}, "notes": ["The spectrum is that of independent particles, without local fields or spin–orbit coupling. The free electrons' damping isn't calculated, but taken as 0.1 eV. The transitions between bands are smeared by 0.1 eV, and their lifetimes, which would smooth peaks and dips, are left out.", "A reflectance is a flat surface's at normal incidence, and the colour is that of its mirror reflection in daylight. They and ε are means over polarisations. The film is free-standing and has that mean ε, and the sunlight is AM1.5G. The sphere is far smaller than the wavelength, and a value for a range is a mean over photon energy.", "The lowest plasmon is taken as the first energy at which ε₁ rises through zero with an ε₂ under 2, or under 5 if that zero is sharp. The strongest peak of energy loss can lie far higher. Over 8 eV ε₁ often grazes zero, so the plasmon can be many eV wide, and another zero could have counted. Its energy hasn't been tested against measurement."], "caution": "The crystal's structure or ground state is in some doubt; see the notes after the results.", "values": {"unscreened_plasma_energy_of_free_electrons_eV": 5.03, "least_unscreened_plasma_energy_over_polarisations_eV": 3.63, "polarisation_of_plasmon_and_onset": "across c", "lowest_plasmon_eV": 17.37, "interband_onset_eV": null, "reflectance_percent": {"450 nm": 57, "550 nm": 53, "633 nm": 56, "650 nm": 56}, "permittivity_at_633_nm": {"ε1": 1.6, "ε2": 24}, "interband_ε2": {"0.5 eV": 66, "0.75 eV": 27, "1 eV": 21, "1.25 eV": 22, "1.5 eV": 27, "2 eV": 23, "3 eV": 19, "5 eV": 8.2}, "colour_CIELAB": {"L*": 79, "a*": 2, "b*": -2, "C*": 3}, "sunlight_absorbed_by_an_opaque_piece_percent": 42, "daylight_through_a_10_nm_film_percent": 19, "width_of_hyperbolic_range_eV": 0.0, "absorption_of_a_small_sphere_in_water_um2_per_um3": {"400 to 700 nm": 11, "700 to 1350 nm": 4.8}, "mean_interband_ε2_from_800_to_2500_nm": 29}, "structure": {"cell": {"a": 4.251, "c": 9.562}, "sites": [["Y", "2a", 0, 0, 0], ["Pt", "2a", 0, 0, 0.3538], ["Si", "2a", 0, 0, 0.6001], ["Si", "4b", 0, 0.5, 0.2361]], "relaxed_in": "r²SCAN", "starting_structure": "a calculated one from the Alexandria database"}, "ground_state": {"method": "r²SCAN", "program": "dft", "energy_above_hull_meV_per_atom": 75, "magnetic_order": "none"}, "notes_on_the_results": {"notes": ["The free electrons' plasma energy is 5.03 eV (5.6 across c and 3.6 along c). The plasmon is given for light polarised across c, where the crystal conducts best. That polarisation's ε₁ first rises through zero at 1.21 eV, but with an ε₂ of 24 that is too damped to count as a plasmon. The lowest zero that is sharp, or has little loss, is the plasmon at 17.37 eV.", "Up to 8 eV, the mean ε₂ of the transitions between bands has local peaks of 67 at 0.5 eV and 28 at 1.6 eV. For light polarised across c, the ε₂ of the transitions between bands is already over 1 at 0.3 eV, the lowest energy that is looked at, so no onset is given. A clear window, in which it stays under 1 just above the plasmon, is looked for only where the plasmon lies under 5 eV.", "At 633 nm, by axis, ε is −2.3 + 27i across c and 9.2 + 20i along c. Depending on the polarisation, it reflects 60% across c and 48% along c, a contrast of 11 points by the unrounded values.", "The absorption of a small sphere of it in water has no strong, clear peak between 0.5 and 5 eV, but rises to 65 μm² per μm³ by 5 eV. The sphere's plasmon needs ε₁ near −3.5 and a small ε₂.", "From 2.42 eV to 3.75 eV, ε₁ is negative for one polarisation and positive for another, and that is the widest of several such stretches. But to count as hyperbolic it has to be larger in size than ε₂ in both, and no such range is 0.05 eV wide. Within that stretch it comes nearest at 2.76 eV, where ε is −4.4 + 23i across c and 3.8 + 20i along c.", "The remaining notes are on the crystal's structure and ground state.", "Another structure of this formula, one built by analogy in space group Cmmm, lies 36 meV per atom below the crystal."]}, "run_times": {"this_property": ["r²SCAN single point with independent-particle optics (5 atoms, 800 k-points, 400-point k-mesh for the optics, 59 bands, k·p interpolation between the k-points): 43 s on 4 vCPUs (Intel Xeon)."]}}